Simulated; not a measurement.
{"formula": "LaAuO2", "space_group": "Immm", "property": "lattice thermal conductivity", "of": {"temperature_K": 600}, "method": {"name": "the phonons' Boltzmann equation with three-phonon, four-phonon and isotope scattering, and wave-like tunnelling between branches, on forces from r²SCAN", "program": "The DFT code, phono3py 4.13 and FourPhonon 1.3, with our own scripts for the force constants", "known_error": "In our test of r²SCAN near 300 K on 7 crystals with such strongly damped phonons, it was typically a factor of 1.4 from the measured value, and mostly too low."}, "notes": ["The crystal is taken as perfectly ordered, and any mixing of its elements on one kind of site, as in a solid solution, would usually lower the conductivity, and greatly if their masses differ widely.", "The conductivity is a mean over directions, for the perfect lattice as it is at 0 K, whether or not that survives to this temperature.", "The force constants were fitted to the forces in 140 randomly displaced supercells, with Born charges found by perturbation theory with r²SCAN.", "The strongest bonds set the cubic forces' share, which says little of a loosely held atom.", "The carriers' medians are weighted by the heat that each mode carries, and that of the free path needn't be the product of the other two. These medians follow whichever modes still carry the heat, so more scattering can raise them.", "Branches are counted from the lowest at each wavevector.", "The phonons' mesh has 1,350 wavevectors, and a listed mode's share of the heat is that of all its equivalent wavevectors together. The modes nearest Γ also stand for the longer waves that the mesh misses, so their shares, and those of the lowest frequencies, depend on the mesh. The four-phonon rates are sampled at random, so the lifetime and share of a mode that is scattered mostly that way can be far off.", "Tunnelling between branches is in the conductivity, and is left out of the shares of the heat and of the medians.", "Wavevectors q are in the reciprocal axes of the conventional cell.", "The values leave out spin–orbit coupling.", "The remaining notes are on the crystal's structure and ground state.", "In our tests on compounds of Rh, Ir, Pd, Pt or Au with oxygen or a halogen, the gap in r²SCAN was typically 30 to 50% narrower than HSE06's, which may itself be too wide.", "With spin–orbit coupling a gap in r²SCAN is usually too narrow, so it needn't be nearer the real one than the gap without."], "caution": "Some of these results are doubtful; see the notes after them.", "values": {"conductivity_W_per_m_K": 4.5, "conductivity_by_axis_W_per_m_K": {"a": 3.9, "b": 3.5, "c": 6.0}, "isotopically_pure_conductivity_W_per_m_K": 4.5, "conductivity_in_100_nm_grains_W_per_m_K": 3.1, "conductivity_by_axis_within_one_100_nm_grain_W_per_m_K": {"a": 2.6, "b": 2.5, "c": 4.2}, "frequency_below_which_heat_is_carried_in_100_nm_grains_cm-1": {"50%": 58, "90%": 249}, "percent_of_heat_by_the_lowest_three_branches_in_100_nm_grains": 56, "lattice_thermal_diffusivity_mm2_per_s": 2.1, "isochoric_heat_capacity_MJ_per_m3_K": 2.12, "heat_carriers": {"median_free_path_nm": 33, "median_speed_km_per_s": 1.9, "median_lifetime_ps": 15, "percent_of_heat_capacity_that_carries_half_the_heat": 1.3}, "frequency_below_which_heat_is_carried_cm-1": {"50%": 42, "90%": 151}, "percent_of_heat_by_frequency_cm-1": {"0 to 50": 58, "50 to 100": 25, "100 to 150": 7, "150 to 200": 3, "200 to 250": 0, "250 to 300": 1, "300 to 350": 2, "over 350": 4}, "percent_of_heat_by_branch": {"1": 25, "2": 23, "3": 21, "4": 5, "5": 3, "6": 3, "7 to 24": 20}, "modes_that_carry_the_most_heat": [{"branch": 3, "at": "q = (0, 0, 1/5)", "equivalent_wavevectors": 2, "frequency_cm-1": 29, "speed_km_per_s": 5.4, "lifetime_ps": 59, "percent_of_heat": 2.9}, {"branch": 3, "at": "q = (1/15, 0, 1/5)", "equivalent_wavevectors": 4, "frequency_cm-1": 34, "speed_km_per_s": 4.6, "lifetime_ps": 40, "percent_of_heat": 2.6}, {"branch": 3, "at": "q = (1/15, 0, 0)", "equivalent_wavevectors": 2, "frequency_cm-1": 22, "speed_km_per_s": 3.6, "lifetime_ps": 79, "percent_of_heat": 1.9}, {"branch": 2, "at": "q = (1/15, 0, 0)", "equivalent_wavevectors": 2, "frequency_cm-1": 12, "speed_km_per_s": 2.0, "lifetime_ps": 250, "percent_of_heat": 1.8}, {"branch": 3, "at": "q = (1/15, 1/9, 1/5)", "equivalent_wavevectors": 8, "frequency_cm-1": 37, "speed_km_per_s": 4.0, "lifetime_ps": 20, "percent_of_heat": 1.8}, {"branch": 3, "at": "q = (0, 1/9, 1/5)", "equivalent_wavevectors": 4, "frequency_cm-1": 32, "speed_km_per_s": 4.7, "lifetime_ps": 25, "percent_of_heat": 1.7}, {"branch": 2, "at": "q = (0, 1/9, 0)", "equivalent_wavevectors": 2, "frequency_cm-1": 11, "speed_km_per_s": 1.9, "lifetime_ps": 230, "percent_of_heat": 1.5}, {"branch": 1, "at": "q = (1/15, 0, 1/5)", "equivalent_wavevectors": 4, "frequency_cm-1": 14, "speed_km_per_s": 1.9, "lifetime_ps": 130, "percent_of_heat": 1.5}], "heat_capacity_weighted_anharmonic_linewidth_percent_of_frequency": 4.1, "cubic_forces_at_classical_thermal_displacements_percent_of_harmonic": 26, "four_phonon_percent_of_heat_carrying_phonons_scattering": 16, "tunnelling_percent_of_conductivity": 6}, "structure": {"cell": {"a": 3.843, "b": 6.301, "c": 12.372}, "sites": [["La", "4i", 0, 0, 0.3016], ["Au", "4g", 0, 0.247, 0], ["O", "8l", 0, 0.2596, 0.1627]], "relaxed_in": "r²SCAN", "starting_structure": "a calculated one from the Alexandria database"}, "ground_state": {"method": "r²SCAN", "program": "dft", "energy_above_hull_meV_per_atom": 76, "magnetic_order": "none"}, "notes_on_the_results": {"notes": ["The conductivity would be 22% higher without four-phonon scattering, and 1% lower in the relaxation-time approximation.", "Our own correction for the longest sound waves, which phono3py's mesh samples poorly, gives 10% of the conductivity.", "The grains' walls are taken to scatter every phonon. The conductivity in grains includes 0.26 W/(m K) of tunnelling, which was calculated again with the walls' scattering added to the modes' widths. The values by axis within one grain include tunnelling.", "Tunnelling isn't calculated again for the mean values without four-phonon scattering and with one isotope of each element, but is held at 0.26 W/(m K).", "By the fitted force constants, the lowest optical mode at Γ is 68 cm⁻¹, moving the atoms mostly along a, with 99% of its kinetic energy on Au; and the lowest mode of the waves that double the cell, at the zone-boundary point q = (0, 0, 1), is 35 cm⁻¹, moving the atoms mostly along a, with 80% of its kinetic energy on La and 20% on O. Under 40 cm⁻¹ the fit can be off by tens of cm⁻¹, and can hide a weak instability. A mode can be low because its atoms are heavy, so these shares needn't show which atom is held most loosely.", "At 600 K its phonons are strongly damped. Heat then also shifts their frequencies, which is left out, and can change the value by a third or more.", "A separate calculation of its harmonic spectrum, by frozen waves, found no imaginary mode at its own wavevectors.", "The remaining notes are on the crystal's structure and ground state.", "Another structure of this formula, one from the Materials Project in space group P6_3/mmc, lies 14 meV per atom below the crystal."]}, "run_times": {"this_property": ["Drawing of randomly displaced supercells: 1 s on 4 vCPUs (AMD EPYC).", "r²SCAN single point, 68 runs: from 17 s (24 atoms, 12 k-points) to 34 s (40 atoms, 9 k-points) on 4 vCPUs (AMD EPYC), summing to 29 min.", "r²SCAN single point, 76 runs: from 9 s (32 atoms, 18 k-points) to 31 s (40 atoms, 32 k-points) on 16 vCPUs, summing to 18 min.", "r²SCAN DFPT permittivity and Born charges with their ground state (8 atoms, 120 k-points, 360-point k-mesh for the density and further k-points of its own for the field's response): 79 s on 16 vCPUs (AMD EPYC).", "phono3py and FourPhonon, phonon Boltzmann transport with three-phonon scattering and randomly sampled four-phonon processes, after a fit of force constants to given forces (8 atoms, 1,350 three-phonon q-points): 3.1 min on 16 vCPUs (AMD EPYC).", "Together these used 7.8 vCPU-hours."]}}